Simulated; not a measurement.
{"formula": "La6SbS4", "space_group": "Cmcm", "property": "electric field gradients and quadrupole couplings", "method": {"name": "r²SCAN+rVV10", "program": "dft", "known_error": "These runs use the DFT code's usual PAW data, as the ground state did."}, "notes": ["The gradients are for atoms at rest. Vzz is the tensor's principal value of largest size. A coupling is the size of eQVzz/h, for the isotope's tabulated quadrupole moment Q (Stone, IAEA, INDC(NDS)-0833, 2021). A site's number counts its element's sites in the structure's order.", "Spin–orbit coupling is left out, which can move the gradients at and beside Sb. In our tests it moved some heavy elements' by next to nothing, and Bi's in Bi₂Se₃ by over half.", "The gradients are those of the magnetic state, whose order, uneven filling of the orbitals or slight distortion can give a site a gradient or an asymmetry that the structure's symmetry forbids. Where it makes a site's atoms differ, the largest is given. An NQR line leaves out the hyperfine field of that order, which would split it.", "The remaining notes are on the crystal's structure and ground state.", "r²SCAN+rVV10 can give a metal moments that are too large, or that the real one lacks, and can choose the wrong order."], "structure": {"cell": {"a": 4.243, "b": 13.673, "c": 21.179}, "sites": [["La", "4a", 0, 0, 0], ["La", "4c", 0, 0.1606, 0.25], ["La", "8f", 0, 0.2695, 0.5875], ["La", "8f", 0, 0.4577, 0.1587], ["Sb", "4c", 0, 0.8366, 0.25], ["S", "8f", 0, 0.0935, 0.1223], ["S", "8f", 0, 0.3609, 0.0378]], "relaxed_in": "r²SCAN+rVV10", "starting_structure": "a calculated one from the Alexandria database"}, "values": {"sites": {"La1": {"Vzz_1e21_V_per_m2": -4.1, "asymmetry": 0.37, "isotope": "139La", "quadrupole_coupling_size_MHz": 20.4, "highest_NQR_line_MHz": 4.32}, "La2": {"Vzz_1e21_V_per_m2": -6.99, "asymmetry": 0.59, "isotope": "139La", "quadrupole_coupling_size_MHz": 34.8, "highest_NQR_line_MHz": 7.19}, "La3": {"Vzz_1e21_V_per_m2": 5.26, "asymmetry": 0.23, "isotope": "139La", "quadrupole_coupling_size_MHz": 26.2, "highest_NQR_line_MHz": 5.59}, "La4": {"Vzz_1e21_V_per_m2": 4.24, "asymmetry": 0.13, "isotope": "139La", "quadrupole_coupling_size_MHz": 21.1, "highest_NQR_line_MHz": 4.52}, "Sb": {"Vzz_1e21_V_per_m2": -10.6, "asymmetry": 0.34, "Vzz_axis": "along a", "isotope": "121Sb", "quadrupole_coupling_size_MHz": 140, "highest_NQR_line_MHz": 41.0}, "S1": {"Vzz_1e21_V_per_m2": -0.84, "asymmetry": 0.49, "isotope": "33S", "quadrupole_coupling_size_MHz": 1.41, "highest_NQR_line_MHz": 0.731}, "S2": {"Vzz_1e21_V_per_m2": 0.2, "asymmetry": 0.65, "isotope": "33S", "quadrupole_coupling_size_MHz": 0.336, "highest_NQR_line_MHz": 0.179}}}, "ground_state": {"method": "r²SCAN+rVV10", "program": "dft", "energy_above_hull_meV_per_atom": 46, "magnetic_order": "antiferromagnetic"}, "notes_on_the_results": {"notes": ["By Löwdin's projections in the DFT code, Sb's p orbital along the axis of Vzz holds 1.29 electrons, and the two across it 1.27 each on average. These counts move charge from anions to cations, so they compare only between sites with like neighbours, and to about 0.03 electron. In our tests an imbalance of under 0.2 electron followed the gradient poorly.", "At La1, La2, La3, La4, S1 and S2, a coarser mesh of k-points may change the gradient by up to a quarter, or by 0.04 × 10²¹ V/m² where it is small."]}, "run_times": {"this_property": ["r²SCAN+rVV10 single point with electric field gradients (44 atoms, 84 k-points, spin-polarised): 6.1 min on 16 vCPUs (Intel Xeon).", "r²SCAN+rVV10 single point with electric field gradients on a coarser k-mesh as a check (44 atoms, 40 k-points, spin-polarised): 75 s on 16 vCPUs (Intel Xeon).", "r²SCAN+rVV10 single point, 2 runs (44 atoms, 80 k-points, spin-polarised): 4.5 to 17 min each on 16 vCPUs.", "Together these used 7.8 vCPU-hours."]}}